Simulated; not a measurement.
{"formula": "LaBiO2S", "space_group": "P3m1", "property": "effective masses", "method": {"name": "r²SCAN without spin–orbit coupling or phonons, as the bare bands' conductivity masses, averaged over each edge's carriers at 300 K", "program": "The DFT code and BoltzTraP2 26.3.1", "known_error": "Without spin–orbit coupling, masses in compounds of Tl, Pb, Bi, Po or At can be far off, and in our tests on two lead chalcogenides were about four times the measured ones or more."}, "notes": ["A carrier's mass is the harmonic mean over directions.", "The distance to the next band is the least at one k-point, among the states within 0.1 eV of the edge.", "Spin–orbit coupling on its heavy atoms can change the masses markedly.", "Coordinates of k are in the reciprocal axes of the conventional cell.", "The remaining notes are on the crystal's structure and ground state.", "Without spin–orbit coupling, the gap in r²SCAN of a compound of Pb, Bi or Po can be far wider than the real one, as it is in PbTe and Bi₂Te₃.", "With spin–orbit coupling a gap in r²SCAN is usually too narrow, so it needn't be nearer the real one than the gap without."], "values": {"electron_mass_mₑ": 0.65, "electron_masses_by_direction_mₑ": {"in the ab plane": 0.62, "along c": 0.71}, "electron_density_of_states_mass_mₑ": 2.0, "effective_density_of_conduction_states_at_300_K_per_cm3": 7.2e+19, "conduction_bottom_at": "near k = (0.18, 0, 0.09)", "distance_to_the_next_conduction_band_eV": 1.24, "hole_mass_mₑ": 1.2, "hole_masses_by_direction_mₑ": {"in the ab plane": 2.5, "along c": 0.56}, "hole_density_of_states_mass_mₑ": 2.7, "effective_density_of_valence_states_at_300_K_per_cm3": 1.1e+20, "valence_top_at": "K", "distance_to_the_next_valence_band_eV": 0.37}, "structure": {"cell": {"a": 4.018, "c": 6.871}, "sites": [["La", "1a", 0, 0, 0], ["Bi", "1b", "1/3", "2/3", 0.4392], ["O", "1a", 0, 0, 0.3504], ["O", "1b", "1/3", "2/3", 0.1002], ["S", "1c", "2/3", "1/3", 0.7193]], "relaxed_in": "r²SCAN", "starting_structure": "a calculated one from the Open Quantum Materials Database"}, "ground_state": {"method": "r²SCAN", "program": "dft", "energy_above_hull_meV_per_atom": 55, "magnetic_order": "none"}, "run_times": {"this_property": ["r²SCAN single point with band energies, 6 runs (5 atoms, 144 k-points): from 7 s (bands at 1 k-point) to 19 s (bands at 320 k-points) on 4 vCPUs (AMD EPYC), summing to 77 s.", "BoltzTraP2, band interpolation and Boltzmann transport (5 atoms, 4 bands, 547 irreducible k-points): 11 s on 4 vCPUs (AMD EPYC).", "Together these used 5.9 vCPU-minutes."]}}